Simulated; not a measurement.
{"formula": "Ca3InAl", "space_group": "Cmcm", "property": "plasma frequency and Fermi velocity", "method": {"name": "r²SCAN", "program": "The DFT code and BoltzTraP2 26.3.1", "known_error": "In our tests on 28 metals, its plasma frequencies missed the measured ones by 13% in the median and were mostly too high, most of all in the magnets Fe and FeSn, at 1.7 and 2.6 times the measured."}, "notes": ["BoltzTraP2 interpolated the bands from 5583 irreducible k-points. The sums over the Fermi surface are at 300 K, without spin–orbit coupling. The plasma frequency is Drude's, unscreened. All electrons are taken to have one mean free path λ, which isn't calculated. Correlations that make electrons heavier are left out."], "values": {"plasma_frequency_eV": 4.58, "rms_fermi_velocity_1e5_m_per_s": 7.16, "resistivity_times_mean_free_path_1e-16_ohm_m2": 18.3, "lowest_plasma_frequency_eV": 4.57, "highest_plasma_frequency_eV": 4.59, "resistivity_times_mean_free_path_along_best_axis_1e-16_ohm_m2": 17.2, "resistivity_times_mean_free_path_along_worst_axis_1e-16_ohm_m2": 18.9}, "structure": {"cell": {"a": 5.316, "b": 21.379, "c": 5.303}, "sites": [["Ca", "4c", 0, 0.0718, 0.25], ["Ca", "4c", 0, 0.2499, 0.25], ["Ca", "4c", 0, 0.4279, 0.25], ["In", "4c", 0, 0.6593, 0.25], ["Al", "4c", 0, 0.8412, 0.25]], "relaxed_in": "r²SCAN", "starting_structure": "a calculated one from the Alexandria database"}, "ground_state": {"method": "r²SCAN", "program": "dft", "energy_above_hull_meV_per_atom": 89, "magnetic_order": "none"}, "notes_on_the_results": {"notes": ["The plasma frequency is 4.59 eV along b, 4.57 along a and 4.57 along c, with a root mean square of 4.58. On their own k-mesh, these sums have 0.47 states per eV and atom at the Fermi level.", "The resistivity times λ is 17.2 × 10⁻¹⁶ Ω m² along b, 18.9 along c and 18.9 along a, with a harmonic mean of 18.3."]}, "run_times": {"this_property": ["r²SCAN single point with band energies, 13 runs (10 atoms, 144 k-points): from 11 s (bands at 56 k-points) to 64 s (bands at 2,008 k-points) on 16 vCPUs (AMD EPYC), summing to 6.1 min.", "BoltzTraP2, band interpolation and Boltzmann transport, 5 runs (10 atoms): from 5 s (7 bands, 56 irreducible k-points) to 32 s (10 bands, 2,008 irreducible k-points) on 4 vCPUs (AMD EPYC), summing to 63 s.", "BoltzTraP2, band interpolation and Boltzmann transport (10 atoms, 10 bands, 5,583 irreducible k-points): 1.8 min on 32 vCPUs (AMD EPYC).", "Together these used 2.7 vCPU-hours."]}}